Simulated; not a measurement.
{"formula": "Sr2GeO4", "space_group": "P2_1/c", "property": "orbital make-up of the electronic states", "method": {"name": "r²SCAN, with Löwdin's projections of the states", "program": "our DFT code", "known_error": "In our tests on 61 crystals, our DFT code and VASP agreed within 0.05 eV on a centre and 1 point on a share nine times in ten, but another choice of orbitals often changes a share by 10 to 60% of itself, and typically moves a centre by 0.1 eV, or by 0.3 for an early metal's d and 0.7 for a metal's p."}, "notes": ["Our DFT code projects the states on free atoms' orbitals, made orthogonal by Löwdin's method, and our own script averages over energy, so counts and shares are approximate.", "A shell's centre is the mean energy of the middle 80% of its filled states, over all its element's atoms, and its marks are the means around their 10% and 90% points. Its count includes its share of the bonds, so a formally empty shell has one too.", "What a shell has below the lowest energy that is counted, as in the 2s bands of N, O and F, is left out, so its count can be short.", "Energies are from the valence-band top, and states are counted down to −12 eV, or −17 for Ge 4s. A shell may have gaps between its marks, so its centre is a mean and needn't be a level. Weight in a distant band can pull a mark far out, and the centre too.", "The shares of the highest filled and the lowest empty state are means over any states that are degenerate with them. Those within 0.3 eV can differ, since a flatter band nearby can outweigh that state.", "The empty d shell of Sr is projected on for the shares, and not for the counts.", "The d shell of Sr is wide enough to take in part of the neighbours' states, so its weight in the filled states can be too high.", "The remaining notes are on the crystal's structure and ground state.", "The gap in r²SCAN is typically 20 to 30% too narrow, by our tests."], "caution": "Some of these results are doubtful; see the notes after them.", "structure": {"cell": {"a": 5.844, "b": 7.218, "c": 11.096, "beta": 116.92}, "sites": [["Sr", "4e", 0.0193, 0.0028, 0.3002], ["Sr", "4e", 0.2994, 0.6535, 0.571], ["Ge", "4e", 0.347, 0.217, 0.5821], ["O", "4e", 0.1437, 0.1693, 0.138], ["O", "4e", 0.2653, 0.1709, 0.9253], ["O", "4e", 0.2753, 0.5176, 0.061], ["O", "4e", 0.3269, 0.7472, 0.3081]], "relaxed_in": "r²SCAN", "starting_structure": "a calculated one from the Materials Project"}, "values": {"filled_shells": {"Ge 4s": {"electrons_per_atom": 0.5, "centre_eV": -6.04, "lower_mark_eV": -7.5, "upper_mark_eV": -5.9}, "Ge 4p": {"electrons_per_atom": 1.0, "centre_eV": -3.24, "lower_mark_eV": -3.6, "upper_mark_eV": -2.6}, "O 2p": {"electrons_per_atom": 5.2, "centre_eV": -1.58, "lower_mark_eV": -3.9, "upper_mark_eV": -0.4}}, "shares_within_0.3_eV_of_the_valence_band_top_percent": {"O 2p": 96, "Sr 4d": 2, "the rest": 2}, "shares_within_0.3_eV_of_the_conduction_band_bottom_percent": {"O 2p": 10, "Ge 4s": 8, "Sr 4d": 3, "the rest": 78}, "shares_of_the_highest_filled_state_percent": {"O 2p": 96, "Sr 4d": 2, "Ge 4p": 1, "the rest": 2}, "shares_of_the_lowest_empty_state_percent": {"O 2p": 8, "Ge 4s": 7, "Sr 4d": 3, "the rest": 82}}, "ground_state": {"method": "r²SCAN", "program": "our DFT code", "energy_above_hull_meV_per_atom": 0, "magnetic_order": "none"}, "notes_on_the_results": {"notes": ["The rest of the states lies in shells that aren't named, such as most elements' outer s, or in no orbital, as between the atoms. At the conduction-band bottom it is so large that the named shells are a poor description. Most metals' empty p shells aren't projected on, so their neighbours' counts and shares take in part of that weight."]}, "run_times": {"this_property": ["Our DFT code, r²SCAN single point with density of states, 2 runs (28 atoms, 60 k-points, 480-point k-mesh for the density of states): 1.7 to 1.9 min each on 16 vCPUs (Intel Xeon).", "Of these, the runs added for the analysis of the shells used 28 vCPU-minutes.", "Of these, the runs added for the analysis of the band edges used 31 vCPU-minutes."]}}